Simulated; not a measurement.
{"formula": "MgZrNiIr", "space_group": "F-43m", "property": "relaxed structure and formation energy", "method": {"name": "r²SCAN", "program": "dft", "known_error": "On alloys and other crystals with few anions or none in our tests, it missed measured formation enthalpies by 0.05 eV per atom and volumes by 1.5% on average. Its competing phases and elements may have used any of our builds. Put on one zero, their energies agreed within 0.13 meV per atom in nine of ten, but about one magnetic run in fifty ended in another state."}, "notes": ["A learned potential took the relaxation's first steps, and DFT finished it. No distortion of lower symmetry was looked for, except any that an order of spins or orbitals brings, so the crystal may be unstable against one.", "The values with spin–orbit coupling rest on a further run, with no atom moved. All the others leave it out.", "The hull is built from a list of measured and predicted phases of these elements, in the same method. Most of those were relaxed by a learned potential and then loosely by DFT, which in a few left the potential's cell as it was.", "In our tests the cohesive energies of 22 transition metals missed by 0.4 eV per atom on average, and a compound carries its elements' errors in proportion.", "The states at the Fermi level are averaged over about 0.1 eV.", "Our list of phases has no other structure of this formula, so none was compared."], "structure": {"cell": {"a": 6.319}, "sites": [["Mg", "4a", 0, 0, 0], ["Zr", "4b", 0.5, 0.5, 0.5], ["Ni", "4c", 0.25, 0.25, 0.25], ["Ir", "4d", 0.75, 0.75, 0.75]], "relaxed_in": "r²SCAN", "before_relaxation": {"source": "a calculated one from the Alexandria database", "space_group": "F-43m", "cell": {"a": 6.373}, "sites": [["Mg", "4a", 0, 0, 0], ["Zr", "4b", 0.5, 0.5, 0.5], ["Ni", "4c", 0.25, 0.25, 0.25], ["Ir", "4d", 0.75, 0.75, 0.75]]}}, "values": {"formation_energy_eV_per_atom": -0.584, "energy_above_hull_meV_per_atom": 26, "cohesive_energy_eV_per_atom": 5.38, "band_gap_eV": 0.0, "states_at_fermi_level_per_eV_per_atom": 0.59, "unenhanced_sommerfeld_coefficient_mJ_per_K2_per_mol_of_atoms": 1.39, "density_g_per_cm3": 9.65, "volume_Å3_per_atom": 15.77, "magnetic_order": "none", "formation_energy_with_spin_orbit_eV_per_atom": -0.575, "band_gap_with_spin_orbit_eV": 0.0, "states_at_fermi_level_with_spin_orbit_per_eV_per_atom": 0.62, "dimensions_of_bonding": 3, "is_polar": false, "nearest_neighbours_Å": {"Mg–Ir": 2.74, "Zr–Ni": 2.74}, "neighbours": {"Mg": "4 Ir at 2.74 Å, 4 Ni at 2.74 Å and 6 Zr at 3.16 Å", "Zr": "4 Ni at 2.74 Å, 4 Ir at 2.74 Å and 6 Mg at 3.16 Å", "Ni": "4 Zr at 2.74 Å, 4 Mg at 2.74 Å and 6 Ir at 3.16 Å", "Ir": "4 Mg at 2.74 Å, 4 Zr at 2.74 Å and 6 Ni at 3.16 Å"}, "lowest_mixture_of_other_formulas": [{"formula": "MgZrIr", "space_group": "Pnma", "share_of_atoms": 0.375, "formation_energy_eV_per_atom": -0.685, "structure_is_by_analogy": true}, {"formula": "MgZrNi4", "space_group": "F-43m", "share_of_atoms": 0.375, "formation_energy_eV_per_atom": -0.383, "structure_is_by_analogy": true}, {"formula": "MgZrIr2", "space_group": "Fm-3m", "share_of_atoms": 0.25, "formation_energy_eV_per_atom": -0.839, "structure_is_from": "the Materials Project"}], "energy_above_that_mixture_meV_per_atom": 26}, "notes_on_the_results": {"notes": ["The formation energy is relative to hcp Mg, ω-Zr (lower in r²SCAN than its usual form), ferromagnetic fcc Ni and fcc Ir.", "No lower state came from starting with parallel or opposed spins."]}, "run_times": {"relaxation_and_ground_state": ["The learned potential PET-OMat, first guess at the structure, which DFT may not use (4 atoms): 11 s on 4 vCPUs (Intel Xeon).", "r²SCAN single point, 12 runs: from 5 s (4 atoms, 8×8×8 k-mesh, light settings) to 21 s (8 atoms, 256 k-points, spin-polarised, light settings) on 4 vCPUs (AMD EPYC), summing to 2.2 min.", "r²SCAN relaxation, 2 runs (4 atoms, 4 steps): 9 s (9×9×9 k-mesh) and 19 s (15×15×15 k-mesh) on 4 vCPUs (AMD EPYC).", "r²SCAN single point with band energies (4 atoms, 9×9×9 k-mesh, bands at 132 k-points): 12 s on 4 vCPUs (AMD EPYC).", "r²SCAN single point with density of states (4 atoms, 13×13×13 k-mesh): 13 s on 4 vCPUs (AMD EPYC).", "r²SCAN+SOC single point with density of states (4 atoms, 13×13×13 k-mesh): 9 s on 16 vCPUs (AMD EPYC).", "Together these used 16 vCPU-minutes."]}}